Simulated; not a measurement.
{"formula": "BaCoNpO5", "space_group": "C2/c", "property": "refractive index and optical absorption", "method": {"name": "r²SCAN+U by independent particles, moved to HSE06's gap, without excitons, local fields, phonons or spin–orbit coupling", "program": "dft", "known_error": "We have no test on magnets, and in our tests on 54 other crystals with direct gaps over 1.2 eV, it missed the refractive index measured below the gap by 3% on average."}, "notes": ["In a magnet one shift for all transitions is crude, and those within an ion's own shell, which colour many such crystals, are missing. With Np, spin–orbit coupling could lower the edge by anything from almost nothing to about 1.2 eV, and no value from this spectrum is corrected for that. If p, d or f levels of Np form a band edge, spin–orbit coupling mixes them, which can brighten a weak or forbidden transition, though not one that parity forbids. r²SCAN+U misplaces the f levels of Np, so the transitions from or to them are unreliable.", "Spin–orbit coupling, which is left out, splits a partly filled f shell, and may change the gap and this spectrum markedly.", "The onsets share the error of HSE06's gap. We have no test on such magnets, and in our tests on four magnetic dioxides of actinides HSE06 missed the measured gap by 0.3 eV on average.", "The remaining notes are on the crystal's structure and ground state.", "A partly filled 5f shell has several states in r²SCAN, and a calculation can end in one that is up to 0.1 eV per atom above the lowest, with another gap and another ranking of the magnetic orders.", "The ground state's moments on neptunium are the spins alone, without the orbital moments that spin–orbit coupling brings. The real moments on neptunium, and their order, may be quite different, or they may vanish.", "r²SCAN puts the filled 5f levels of neptunium too high and the empty ones too low, so the real gap may be much wider than r²SCAN's, as it was by 1.5 to 2 eV in our tests of three dioxides.", "With spin–orbit coupling a gap in r²SCAN+U is usually too narrow, so it needn't be nearer the real one than the gap without.", "r²SCAN+U can choose the wrong magnetic order, or give one to a crystal that really has none."], "structure": {"cell": {"a": 7.203, "b": 9.806, "c": 7.977, "beta": 113.38}, "sites": [["Ba", "4e", 0, 0.333, 0.25], ["Co", "4e", 0, 0.689, 0.25], ["Np", "4a", 0, 0, 0], ["O", "4e", 0, 0.0667, 0.25], ["O", "8f", 0.0899, 0.1948, 0.5954], ["O", "8f", 0.2058, 0.4402, 0.9095]], "relaxed_in": "r²SCAN+U (U = 2.3 eV on Co)", "starting_structure": "a calculated one from the Alexandria database"}, "values": {"refractive_index_at_long_wavelengths": 2.09, "electronic_permittivity": 4.35, "refractive_index_at_589_nm": 2.17, "refractive_index_at_589_nm_by_polarisation": {"at 17° from c": 2.08, "along b": 2.2, "at 41° from a": 2.23}, "birefringence_at_long_wavelengths": 0.124, "birefringence_at_589_nm": 0.144, "abbe_number": null, "onset_of_direct_absorption_at_1_per_μm_eV": 3.4, "onset_above_band_gap_eV": 0.92, "onset_of_direct_absorption_at_10_per_μm_eV": 3.7, "direct_absorption_at_589_nm_per_μm": 0, "efficiency_of_an_ideal_solar_cell_0.5_μm_thick_by_direct_absorption_percent": 1.2}, "ground_state": {"method": "r²SCAN+U", "program": "dft", "energy_above_hull_meV_per_atom": 56, "magnetic_order": "ferromagnetic"}, "notes_on_the_results": {"notes": ["Every transition is moved up by 1.33 eV, which makes the least direct gap 3.11 eV, as in HSE06. The band gap in HSE06 is 2.48 eV, and without a phonon or the flip of a spin nothing is absorbed between the two.", "The transition across r²SCAN+U's least direct gap, at Γ, is forbidden or nearly so: its Kane energy 2|p|²/m is under 0.01 eV. The first transition at that point whose mean Kane energy is 1 eV or more lies 1.82 eV higher.", "The polarisations' onsets lie close together: their spread, from where one reaches 1 per μm to where all do, is 0.07 eV.", "Up to 10 eV, the mean ε₂, smoothed by 0.1 eV, has peaks of 4.3 at 5.0 eV, 3.5 at 7.4 eV and 3.3 at 9.3 eV.", "The mean index rises by 0.0732 from 656 to 486 nm, for an Abbe number of 16.0, which doesn't count, since with the flip of a spin the crystal could absorb some of that light across its band gap.", "Sunlight (AM1.5G) offers 6.5 mA/cm² above the band gap of 2.48 eV, of which a film 500 nm thick on a mirror, with no reflection at its front, absorbs 0.6 by direct transitions. With only the radiative loss of a perfect absorber with that gap, a film's efficiency would be 1.2%."]}, "run_times": {"this_property": ["HSE06 single point with band energies, 2 runs (16 atoms, 30 k-points, bands at 4 k-points, spin-polarised): 5.2 to 8.7 min each on 16 vCPUs (Intel Xeon).", "PBEsol+U single point, 2 runs (16 atoms, 12 k-points, spin-polarised): 19 to 21 s each on 4 vCPUs (Intel Xeon).", "PBEsol+U search for the lowest filling of the orbitals (16 atoms, 12 k-points, spin-polarised, light settings): 4.0 min on 4 vCPUs (Intel Xeon).", "r²SCAN+U single point with independent-particle optics, 2 runs (16 atoms, 180 k-points, spin-polarised): 67 s (1 k-point for the optics, 69 empty bands) and 13 min (98 empty bands, k·p interpolation between the k-points) on 16 vCPUs (Intel Xeon).", "Together these used 7.7 vCPU-hours."]}}